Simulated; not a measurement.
{"formula": "Na2Al2Si3O10", "space_group": "C2", "property": "band gap", "method": {"name": "HSE06, without phonons or spin–orbit coupling, but for the values that name the coupling", "program": "dft"}, "caution": "The crystal's structure or ground state is in some doubt; see the notes after the results.", "structure": {"cell": {"a": 15.98, "b": 6.397, "c": 11.483, "beta": 133.7}, "sites": [["Na", "4c", 0.1178, 0, 0.3588], ["Na", "4c", 0.2486, 0.2854, 0.8609], ["Al", "4c", 0.0987, 0.5161, 0.2221], ["Al", "4c", 0.1312, 0.763, 0.7177], ["Si", "2a", 0, 0.9003, 0], ["Si", "2b", 0, 0.1468, 0.5], ["Si", "4c", 0.0943, 0.5193, 0.4637], ["Si", "4c", 0.1264, 0.2734, 0.0223], ["O", "4c", -0.0058, 0.7119, 0.6455], ["O", "4c", 0.0313, 0.2878, 0.4148], ["O", "4c", 0.0449, 0.4479, 0.8873], ["O", "4c", 0.0603, 1.0421, 0.9553], ["O", "4c", 0.1008, 0.7662, 0.1597], ["O", "4c", 0.1146, 1.0166, 0.645], ["O", "4c", 0.1537, 0.3272, 0.1829], ["O", "4c", 0.1585, 0.5529, 0.6486], ["O", "4c", 0.1777, 0.5093, 0.4298], ["O", "4c", 0.249, 0.2538, 0.0709]], "relaxed_in": "r²SCAN", "starting_structure": "a calculated one from the Materials Project"}, "values": {"band_gap_eV": 6.43, "gap_type": "direct", "valence_top_at": "Γ", "conduction_bottom_at": "Γ", "least_direct_gap_eV": 6.43, "band_gap_with_spin_orbit_eV": 6.43}, "ground_state": {"method": "r²SCAN", "program": "dft", "energy_above_hull_meV_per_atom": 45, "band_gap_eV": 5.34, "magnetic_order": "none"}, "notes_on_the_results": {"notes": ["Spin–orbit coupling doesn't change the gap in r²SCAN on this structure, and so is taken not to change HSE06's.", "The remaining notes are on the crystal's structure and ground state.", "Learned potentials relaxed some other structures of this formula and put them higher, and DFT didn't calculate them, so one may still be lower."], "on_the_method": {"known_error": "In our tests on 19 crystals other than halides to which it gave over 6 eV, HSE06 missed the measured gap, mostly an edge of absorption, by 0.65 eV on average, and was usually too narrow."}}, "run_times": {"this_property": ["HSE06 single point with band energies (34 atoms, 18 k-points, bands at 4 k-points): 53 s on 16 vCPUs (AMD EPYC).", "r²SCAN+SOC single point with band energies (34 atoms, 24 k-points, with a search for the band edges over many further k-points): 92 s on 16 vCPUs (AMD EPYC).", "Together these used 39 vCPU-minutes.", "Of these, the runs added for a study of the band edges with spin–orbit coupling (methods run: r²SCAN+SOC) used 25 vCPU-minutes.", "A calculation may also rest on runs that weren't added for it."]}}